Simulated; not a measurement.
{"formula": "SrCu2GaS4", "space_group": "I-42m", "property": "relaxed structure and formation energy", "method": {"name": "r²SCAN", "program": "dft", "known_error": "On compounds other than oxides and halides in our tests, it missed measured formation enthalpies by 0.06 eV per atom and volumes by 1.6% on average. Its competing phases and elements may have used any of our builds. Put on one zero, their energies agreed within 0.13 meV per atom in nine of ten, but about one magnetic run in fifty ended in another state."}, "notes": ["A learned potential took the relaxation's first steps, and DFT finished it. No distortion of lower symmetry was looked for, except any that an order of spins or orbitals brings, so the crystal may be unstable against one.", "The hull is built from a list of measured and predicted phases of these elements, in the same method. Most of those were relaxed by a learned potential and then loosely by DFT, which in a few left the potential's cell as it was.", "In our tests the cohesive energies of 22 transition metals missed by 0.4 eV per atom on average, and a compound carries its elements' errors in proportion.", "The states at the Fermi level are averaged over about 0.1 eV.", "Our list of phases has no other structure of this formula, so none was compared."], "caution": "Some of these results are doubtful; see the notes after them.", "values": {"formation_energy_eV_per_atom": -0.992, "energy_above_hull_meV_per_atom": 63, "cohesive_energy_eV_per_atom": 4.02, "band_gap_eV": 0.0, "states_at_fermi_level_per_eV_per_atom": 0.31, "unenhanced_sommerfeld_coefficient_mJ_per_K2_per_mol_of_atoms": 0.73, "density_g_per_cm3": 4.33, "volume_Å3_per_atom": 19.79, "magnetic_order": "antiferromagnetic", "kind_of_order_is_decided_in_this_method": false, "net_moment_μB_per_formula_unit": 0.0, "dimensions_of_bonding": 3, "is_polar": false, "nearest_neighbours_Å": {"Ga–S": 2.27, "Cu–S": 2.37, "Sr–S": 2.99}, "neighbours": {"Sr": "8 S (4 at 2.99 and 4 at 3.14 Å) [SrS₈ triangular dodecahedron]", "Cu": "4 S at 2.37 Å [CuS₄, with angles of 94 and 150°]", "Ga": "4 S at 2.27 Å [GaS₄ tetrahedron]", "S": "1 Ga at 2.27 Å, 2 Cu at 2.37 Å and 2 Sr at 2.99 and 3.14 Å"}, "shortest_distances_of_other_pairs_Å": {"Sr–Cu": 3.74, "Cu–Ga": 3.74, "Sr–Ga": 3.89, "Cu–Cu": 3.89}, "lowest_mixture_of_other_formulas": [{"formula": "Cu2GaS3", "space_group": "Cc", "share_of_atoms": 0.75, "formation_energy_eV_per_atom": -0.585, "structure_is_from": "Alexandria"}, {"formula": "SrS", "space_group": "Fm-3m", "share_of_atoms": 0.25, "formation_energy_eV_per_atom": -2.464, "structure_is_from": "the Materials Project"}], "energy_above_that_mixture_meV_per_atom": 63}, "structure": {"cell": {"a": 6.376, "c": 7.788}, "sites": [["Sr", "2a", 0, 0, 0], ["Cu", "4d", 0, 0.5, 0.25], ["Ga", "2b", 0, 0, 0.5], ["S", "8i", 0.2035, 0.2035, 0.3276]], "relaxed_in": "r²SCAN", "before_relaxation": {"source": "a calculated one from the Alexandria database", "space_group": "I-42m", "cell": {"a": 6.406, "c": 7.872}, "sites": [["Sr", "2a", 0, 0, 0], ["Cu", "4d", 0, 0.5, 0.25], ["Ga", "2b", 0, 0, 0.5], ["S", "8i", 0.2039, 0.2039, 0.3268]]}}, "notes_on_the_results": {"notes": ["Through its 8 S, Sr shares edges with 8 Cu and 2 Ga, and corners with 8 Sr and 4 Ga. Through its 4 S, Cu shares edges with 4 Sr, and corners with 4 Cu (Cu–S–Cu 144°) and 4 Ga. Through its 4 S, Ga shares edges with 2 Sr, and corners with 4 Sr and 8 Cu.", "The formation energy is relative to fcc Sr (ferromagnetic in r²SCAN, unlike the real metal; the moments lower that metal by about 8 meV per Sr atom), fcc Cu, α-Ga and orthorhombic S₈.", "The magnetic order is undecided, since the lowest states are too close to rank with confidence. Only some starts reach its moments, and DFT often gives such a metal moments that the real one lacks, so this one's may not be real."]}, "run_times": {"relaxation_and_ground_state": ["The learned potential PET-MAD, first guess at the structure, which DFT may not use (8 atoms): 15 s on 4 vCPUs (AMD EPYC).", "r²SCAN single point, 10 runs: from 7 s (8 atoms, 192 k-points, light settings) to 48 s (8 atoms, 576 k-points, spin-polarised) on 4 vCPUs (AMD EPYC), summing to 3.3 min.", "r²SCAN single point, 5 runs (16 atoms, spin-polarised): from 12 s (96 k-points, light settings) to 17 s (288 k-points) on 16 vCPUs (AMD EPYC), summing to 73 s.", "r²SCAN relaxation (8 atoms, 7×7×7 k-mesh, spin-polarised, 5 steps): 16 s on 16 vCPUs (AMD EPYC).", "r²SCAN relaxation (8 atoms, 256 k-points, 5 steps): 17 s on 4 vCPUs (AMD EPYC).", "r²SCAN single point with band energies (16 atoms, 288 k-points, bands at 88 k-points, spin-polarised): 38 s on 16 vCPUs (AMD EPYC).", "Together these used 49 vCPU-minutes."]}}